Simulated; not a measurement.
{"material": "amorphous Si₈₀Na₁₅Zn₅ oxide", "family": "silicate glasses and oxynitrides", "design": {"base": "Si", "second": "Na", "second_percent": 15, "third": "Zn", "third_percent": 5, "fourth": null, "fourth_percent": 0, "nitrogen": 0}, "nominal_atomic_percent": {"Na": 5.5, "O": 63.3, "Si": 29.36, "Zn": 1.83}, "method": "The learned potential PET-MAD-S 1.6 cooled 6 melts of about 101 atoms (starting temperature 4100 to 4500 K) at 90 to 99 K/ps, with its pressure corrected to DFT's, to 45% of their starting temperature, and then to 300 K in a few ps. r²SCAN+rVV10 then relaxed each glass's atoms and volume at 0 K. Springs kept the hot anions from pairing. So fast a quench leaves more disorder than a real glass has, and the composition may really crystallise or unmix. VASP then calculated the cells in r²SCAN+rVV10 at one k-point, without spin. A cell counts as relaxed if no force is over 0.15 eV/Å. A learned potential proposes how the ions follow a strain or a field, and directions in which it slides are pinned. That can leave one cell's modulus a fifth too high. The moduli are Voigt's averages, an upper bound. Neighbours are counted within 1.32 times the cation's usual distance to its three nearest anions, and their means are over the cations. The mean bond length averages each kind of bond's median. The formation energy is from the elements' crystals and molecules, whose runs had their own cutoff and k-meshes, with no correction. The electrons' responses are plain r²SCAN's. The spectrum is of independent electrons on a finer mesh, with the empty bands raised by HSE06's shift. Tauc's line is fitted where α is 30,000 to 200,000 per cm, and no gap is given where it ends well below the cells' lowest transitions. The index is at 633 nm, from ε∞ in a finite field, with that spectrum's dispersion.", "check_against_measurements": {"summary": "Against measurements on dense films and bulk glasses of oxides and oxynitrides, this method's mean error, and its root-mean-square error in a change, were: density 1% low and 5% (45 cases); Young's modulus 18% low and 21% (29 cases); index 1% high and 3% (34 cases); dielectric constant κ 3% low and 37% (76 cases); Tauc gap 13% low and 23% (31 cases, and 1 with no value). Over amorphous materials of all sorts, they were 1% high and 2% for 50 bond lengths, and 1% high and 13% for 53 coordination numbers. No formation energy or thermal conductivity was compared.", "properties": {"density": {"bar": "met", "least_change_taken_as_resolved": "12%"}, "Young's modulus": {"bar": "missed, with an error in a change of 21% (23% among films), against a bar of 11% and 64% for predicting no change", "least_change_taken_as_resolved": "26%"}, "refractive index": {"bar": "missed, with an error in a change of 4.1% among films, against a bar of 3.5% and 19% for predicting no change", "least_change_taken_as_resolved": "7%"}, "dielectric constant κ": {"bar": "missed, with an error in a change of 37% (45% among films), against a bar of 15% and 90% for predicting no change", "least_change_taken_as_resolved": "45%"}, "Tauc gap": {"bar": "missed, with an error in a change of 23%, against a bar of 9% and 39% for predicting no change", "least_change_taken_as_resolved": "26%"}, "mean bond length": {"bar": "missed, with an error in a change of 2.7% among films, against a bar of 2% and 22% for predicting no change", "least_change_taken_as_resolved": "4%"}, "mean coordination number": {"bar": "missed, with an error in a change of 13% (15% among films), against a bar of 10% and 69% for predicting no change", "least_change_taken_as_resolved": "17%"}}}, "density_g_per_cm3": {"mean": 2.424, "standard_error": 0.033, "cells": 6}, "youngs_modulus_gpa": {"mean": 59.672, "standard_error": 3.09, "cells": 6}, "refractive_index": {"mean": 1.498, "standard_error": 0.01, "cells": 4}, "static_dielectric_constant": {"mean": 5.031, "standard_error": 0.168, "cells": 4}, "tauc_gap_ev": {"mean": 6.18, "standard_error": 0.118, "cells": 4}, "mean_coordination": {"mean": 4.188, "standard_error": 0.025, "cells": 6}, "mean_bond_length_angstrom": {"mean": 1.796, "standard_error": 0.01, "cells": 6}, "formation_energy_ev_per_atom": {"mean": -2.862, "standard_error": 0.01, "cells": 6}, "reuss_lower_bound_on_youngs_modulus_gpa": 51.503, "neighbours": {"Na": {"O": {"number": 5.265, "median_distance_angstrom": 2.464}}, "O": {"Na": {"number": 0.466, "median_distance_angstrom": 2.464}, "Si": {"number": 1.867, "median_distance_angstrom": 1.623}, "Zn": {"number": 0.099, "median_distance_angstrom": 1.921}}, "Si": {"O": {"number": 4.028, "median_distance_angstrom": 1.623}}, "Zn": {"O": {"number": 3.455, "median_distance_angstrom": 1.921}}}, "spectrum": {"note": "Near and below the gap it includes the defect states that so fast a quench leaves.", "photon_energy_ev": [5.2, 5.7, 6.2, 6.7, 7.2, 7.7, 8.2, 8.7, 9.2], "epsilon_2": [0.002, 0.014, 0.042, 0.099, 0.133, 0.195, 0.291, 0.403, 0.591]}, "notes_on_the_results": {"remarks": ["HSE06's highest filled and lowest empty levels at Γ, which may be a defect's, lie 5.05, 5.17, 5.34, 5.01 eV apart in the cells. It puts the six levels on each side of the gap 1.13 eV further apart, on average, than r²SCAN does.", "Tauc's line is fitted to the cells' mean r²SCAN spectrum of independent electrons, raised by that much, where α is 30,000 to 200,000 cm⁻¹. α first reaches 10,000 cm⁻¹ at 6.35 eV and 100,000 cm⁻¹ at 8.70 eV.", "The cells' own indices are 1.471, 1.516, 1.493, 1.511, and those cells' mean density is 2.442 g/cm³."]}, "run_times": ["melt and quench on the learned potential PET-MAD-S 1.6 (with VASP's single points, to correct its pressure), 6 runs (97 to 103 atoms): 7,587 to 8,446 s each on 4 vCPUs (AMD EPYC).", "r²SCAN+rVV10 relaxation in VASP, 6 runs (97 to 103 atoms): 461 to 1,259 s each on 16 vCPUs (AMD EPYC, Intel Xeon).", "r²SCAN response to a field in VASP, 4 runs (97 to 103 atoms): 1,362 to 1,969 s each on 16 vCPUs (AMD EPYC, Intel Xeon).", "r²SCAN+rVV10 force constants in VASP, 4 runs (97 to 103 atoms): 1,179 to 1,460 s each on 16 vCPUs (AMD EPYC, Intel Xeon).", "r²SCAN+rVV10 elastic constants in VASP, 6 runs (97 to 103 atoms): 1,541 to 2,116 s each on 16 vCPUs (AMD EPYC, Intel Xeon).", "HSE06 levels in VASP, 4 runs (97 to 103 atoms): 175 to 893 s each on 16 vCPUs (AMD EPYC, Intel Xeon).", "r²SCAN optical spectrum in VASP, 4 runs (97 to 103 atoms): 430 to 889 s each on 16 vCPUs (AMD EPYC, Intel Xeon).", "r²SCAN response to a field in VASP (again, by damped steps, as the Born charges had missed their sum rule), 2 runs (97 to 100 atoms): 1,471 to 1,617 s each on 16 vCPUs (AMD EPYC, Intel Xeon)."]}